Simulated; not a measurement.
{"formula": "TiFeSb", "space_group": "F-43m", "property": "phonon-limited electrical resistivity", "method": {"name": "An attempt at harmonic phonons and their coupling to each spin's electrons by linear response in PBEsol, without spin–orbit coupling, and then at the Boltzmann equation with the spins held as they came out, whose result our own script scales to the converged plasma energies", "program": "dft"}, "notes": ["Magnons and disorder of the spins are left out. They add to the resistivity and mix the two spins' currents, the more so the nearer the ordering temperature is, which isn't calculated here.", "These numbers are for spins that are held in order, which can itself make directions differ. If the real crystal orders only below 300 K, or not at all, then at 300 K its current isn't polarised, and any disordered moments may scatter more than the phonons do.", "It's in PBEsol since we don't run r²SCAN's linear response on magnets.", "The remaining notes are on the crystal's structure and ground state.", "r²SCAN puts the magnetic metals Cr, Fe and Co too low in energy beside many of their compounds, so one that has been made can seem unstable, most of all where that element is among its competing phases.", "r²SCAN can give a metal moments that are too large, or that the real one lacks, and can choose the wrong order."], "caution": "Some of these results are doubtful; see the notes after them.", "structure": {"cell": {"a": 5.997}, "sites": [["Ti", "4a", 0, 0, 0], ["Fe", "4c", 0.25, 0.25, 0.25], ["Sb", "4b", 0.5, 0.5, 0.5]], "relaxed_in": "r²SCAN", "starting_structure": "a calculated one from the Materials Project"}, "values": {"resistivity_300K_microohm_cm": null}, "ground_state": {"method": "r²SCAN", "program": "dft", "energy_above_hull_meV_per_atom": 22, "magnetic_order": "ferrimagnetic"}, "notes_on_the_results": {"notes": ["No value is given. PBEsol loses or turns 58% of its moments, so the response would be of another state than the ground state's. Either state may be the real one.", "The run's numbers follow all the same. They may be far off.", "The DFT code relaxed the crystal again in PBEsol, starting from the ground state's magnetic order, where its volume is 6.1% smaller. The moments within its atoms' spheres are 63% below the ground state's, and its net moment is 0.95 μB per formula unit, against the ground state's 0.98. Linear response gave its harmonic phonons and their coupling to each spin's electrons, on a mesh that stands for a supercell 12 Å wide.", "With the spins held as they came out, the Boltzmann equation gives a perfect crystal 147 μΩ cm from phonons at 300 K. The mean free path, weighted by the current, is 3.33 nm.", "Carriers, in PBEsol: those of the majority spin have a plasma energy of 0.49 eV and 0.11 states per eV per atom, with λ = 0.076 and λ_tr = 0.084. Those of the minority have a plasma energy of 2.75 eV and 1.35 states per eV per atom, with λ = 1.86 and λ_tr = 1.81. λ_tr counts each collision by how much it turns the current.", "By Ziman's formula, each spin's conductivity goes as its plasma energy squared over λ_tr. If only phonons scatter, and no collision flips a spin, the current's spin polarisation is then −19%.", "By Drude's formula, the resistivity is scaled from the plasma energies on the Fermi surface's mesh to the converged ones. On half as many points along each axis of that mesh, it differs by 11%. For a spin that carries much of the current, the density of states on the mesh for the Fermi surface is 6% above the converged one, so λ is probably about as much too high. The phonons' own mesh wasn't refined. The phonons were calculated directly at none of the wavevectors that would double the primitive cell, so an instability there could be missed."], "on_the_method": {"known_error": "It leaves out magnons and disorder of the spins, and in our tests it gave 0.24 to 0.79 times the measured resistivities of seven magnets that are ordered at 300 K, and Fe's current a polarisation of 21%, against 77% measured in a film (arXiv:2412.20531). Those runs had passed the checks that this one failed."}}, "run_times": {"this_property": ["PBEsol single point (3 atoms, 6×6×6 k-mesh, spin-polarised): 3 s on 4 vCPUs (AMD EPYC).", "PBEsol relaxation, 2 runs (3 atoms, spin-polarised): 5 s (9×9×9 k-mesh, 5 steps) and 12 s (16×16×16 k-mesh, 2 steps) on 4 vCPUs (AMD EPYC).", "PBEsol DFPT electron–phonon coupling with its ground state and Boltzmann resistivity (3 atoms, 9×9×9 k-mesh, 3×3×3 q-mesh, 24×24×24 fine k- and q-mesh, spin-polarised): 2.8 min on 16 vCPUs (AMD EPYC).", "Together these used 46 vCPU-minutes."]}}